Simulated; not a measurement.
{"formula": "BaZn2InSn", "space_group": "P4/nmm", "property": "Bader charges", "method": {"name": "r²SCAN, with Bader's analysis of the density", "program": "our DFT code", "known_error": "In our tests on over 100 crystals, our DFT code's and VASP's mean charges of an element differed by 0.01 e in the median, and by about 0.3 e at most, in perchlorates, where our DFT code's match a calculation with all the electrons."}, "notes": ["Sites are numbered by element in the order of the structure's list, and are given only where an element's atoms differ by 0.05 e or more.", "A Bader charge is not an oxidation state: in a salt it's usually smaller, and in an alloy it also counts how the atoms share the space.", "Our own script averages the atoms' charges, and gives any maximum of the density on a bond between two like atoms of a non-metal or metalloid to those atoms.", "Electrons between the atoms, as in an electride, count as an atom's unless the density has a maximum there.", "The values leave out spin–orbit coupling."], "structure": {"origin_choice": 2, "cell": {"a": 4.684, "c": 11.565}, "sites": [["Ba", "2c", 0.25, 0.25, 0.2405], ["Zn", "2a", 0.75, 0.25, 0], ["Zn", "2c", 0.25, 0.25, 0.636], ["In", "2b", 0.75, 0.25, 0.5], ["Sn", "2c", 0.25, 0.25, 0.8717]], "relaxed_in": "r²SCAN", "starting_structure": "a calculated one from the Open Quantum Materials Database"}, "values": {"mean_charges_e": {"Ba": 1.24, "Zn": -0.17, "In": -0.21, "Sn": -0.68}, "charges_of_unlike_sites_e": {"Zn1": -0.04, "Zn2": -0.31}, "mean_basin_volumes_Å3": {"Ba": 27.6, "Zn": 20.2, "In": 27.8, "Sn": 31.0}}, "ground_state": {"method": "r²SCAN", "program": "our DFT code", "energy_above_hull_meV_per_atom": 5, "magnetic_order": "none"}, "run_times": {"this_property": ["Our DFT code, r²SCAN single point with Bader charges (10 atoms, 384 k-points): 30 s on 4 vCPUs (AMD EPYC)."]}}